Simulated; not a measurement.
{"material": "amorphous Sr₀.₉Si₀.₁O₀.₉₄N₀.₁ on monolayer WS₂", "family": "amorphous insulators on monolayer channels", "design": {"channel": "WS2", "host": "Sr", "guest": "Si", "share": 0.1, "nitrogen": 0.1}, "what": "one periodic stack of amorphous Sr₀.₉Si₀.₁O₀.₉₄N₀.₁ and monolayer WS₂, with two interfaces", "formula": "Sr49W12H8N6O56S24Si6", "method": "A stack is periodic, with one perfect trigonal prismatic sheet of 12 formula units between the two faces of a film of the insulator. The film was melted and quenched alone by the learned potential PET-MAD, with every mass set to 25 u, and four hydrogens on each face, which extra anions balance (two H₂O in an oxide). Restraints kept it within 21 Å, the anions apart, and each hydrogen on an anion near its face. That potential, with D3's dispersion, laid the sheet on the film and set the stack's height. Then r²SCAN+rVV10 relaxed its atoms for up to about eight steps at Γ, and r²SCAN at one other k-point lined up the sheet and the film's middle by the potentials at their atoms. The insulator's edges are medians over 5 cells of the glass alone, which PET-MAD quenched and r²SCAN relaxed. They are from PBE0 with 1/ε∞ of exact exchange, in one snapshot of PET-MAD's zero-point and 300 K vibrations. The sheet is cut from the 2H crystal, as r²SCAN+rVV10 relaxes that. Its edges are the free sheet's in HSE06, each moved as spin–orbit coupling moves r²SCAN's. The code is our DFT code, but for the crystal, the spin–orbit shifts and the glass's ε∞, which are VASP's.", "check_against_measurements": {"summary": "This method failed its check, against 20 barriers for holes by photoemission on MoS₂ and WS₂ of one or more layers. A change of insulator was 1.31 eV off (root mean square), where 0.5 was allowed and predicting no change gives 1.28. The values were 1.0 eV off, and the worst, one each of TiO₂ and ZnO, 2.5 eV. Three changes of channel on silica were 0.95 eV off, against 0.57. Six conduction edges by internal photoemission were from 0.4 eV too low to 1.4 eV too high. These figures are from before hydrogen was tethered to the anions in the melt. The channel's gap, which the barrier for electrons subtracts, is unchecked, as are the density, the permittivity and the bonds.", "properties": {}}, "caveats": ["The barriers rest on the dipoles of the film's faces, which the potential and the assumed amount of hydrogen set, and the standard errors leave that out. The potential feels no long-range field, and nothing keeps a film unpolarised. So a stack's barriers are for the film's middle, between faces whose own can differ by 2 eV. An insulator that is grown on a sheet may meet it quite differently, and its screening of the sheet's gap isn't included.", "A stack has a gap if r²SCAN gives it over 0.3 eV at its one k-point. The others are averaged in, and the mean is unsound if they are the majority.", "By our own rule, a cell is partly crystallised if its cations' strongest Bragg peak is over half a perfect crystal's. Glassy ones have 0.15 to 0.4 of it, and some lie between.", "The hybrid's gaps of these glasses can miss those of real films by about 2 eV either way. Silica's is 9.9 eV against a measured 8.9 (Afanas'ev and Stesmans, 2000).", "The quick quench leaves defects in some films, such as molecules of water, or silicon with under four anions."], "this_stack": {"electron_barrier_ev": null, "hole_barrier_ev": null, "r2scan_gap_at_one_k_point_ev": 0.047}, "mean_of_all_stacks": {"electron_barrier_ev": null, "hole_barrier_ev": null, "percent_with_a_gap": 12.5}, "partly_crystallised": false, "strongest_bragg_peak_of_the_cations": 0.407, "closest_pair_across_without_hydrogen": {"atoms": "S–O", "angstrom": 3.01}, "hydrogens_on_no_anion": 0, "oxygens_with_two_or_more_hydrogens": 0, "silicons_with_under_four_anions": 0, "quench_ps": 15.6, "structure_from_learned_potential": {"lattice_angstrom": [[10.97, 0.0, 0.0], [-5.485, 9.5, 0.0], [0.0, 0.0, 27.36]], "sites_fractional": [["W", 0.1797, 0.6637, 0.0474], ["S", 0.8464, 0.333, 0.9898], ["S", 0.8428, 0.3268, 0.1038], ["W", 0.3452, 0.9945, 0.0453], ["S", 0.0119, 0.6616, 0.9903], ["S", 0.0126, 0.6639, 0.1046], ["W", 0.1789, 0.1628, 0.0465], ["S", 0.845, 0.8274, 0.9891], ["S", 0.8446, 0.831, 0.1036], ["W", 0.3464, 0.4954, 0.0472], ["S", 0.0133, 0.1629, 0.99], ["S", 0.0102, 0.1604, 0.1038], ["W", 0.5101, 0.8281, 0.0451], ["S", 0.1789, 0.4946, 0.9918], ["S", 0.1784, 0.4955, 0.1044], ["W", 0.5112, 0.3288, 0.0468], ["S", 0.1768, 0.9953, 0.9889], ["S", 0.18, 0.996, 0.1021], ["W", 0.6784, 0.6625, 0.0469], ["S", 0.3455, 0.3292, 0.9896], ["S", 0.3444, 0.3278, 0.1041], ["W", 0.8457, 0.9955, 0.0454], ["S", 0.5119, 0.6604, 0.989], ["S", 0.5121, 0.6646, 0.1035], ["W", 0.6778, 0.1646, 0.0447], ["S", 0.343, 0.8269, 0.9883], ["S", 0.3474, 0.8312, 0.1033], ["W", 0.8448, 0.4961, 0.0477], ["S", 0.5101, 0.1634, 0.9884], ["S", 0.5112, 0.1606, 0.1024], ["W", 0.0112, 0.8288, 0.0467], ["S", 0.6792, 0.4958, 0.9902], ["S", 0.6771, 0.4953, 0.1046], ["W", 0.0104, 0.3279, 0.0474], ["S", 0.6786, 0.9965, 0.9876], ["S", 0.678, 0.9984, 0.0996], ["O", 0.7707, 0.3344, 0.7846], ["O", 0.1352, 0.9356, 0.4485], ["Sr", 0.7704, 0.6812, 0.5864], ["O", 0.2142, 0.5474, 0.5768], ["O", 0.1314, 0.0052, 0.2152], ["Sr", 0.0913, 0.6763, 0.5683], ["O", 0.8073, 0.6855, 0.2637], ["Si", 0.5913, 0.2234, 0.3707], ["O", 0.454, 0.4207, 0.2617], ["O", 0.1181, 0.4072, 0.8067], ["N", 0.6397, 0.8948, 0.2001], ["Sr", 0.122, 0.5233, 0.8871], ["O", 0.0906, 0.9483, 0.3225], ["O", 0.2189, 0.3302, 0.3439], ["O", 0.4725, 0.3909, 0.774], ["Sr", 0.5542, 0.5794, 0.6853], ["O", 0.8453, 0.9857, 0.4094], ["O", 0.4333, 0.862, 0.6364], ["Sr", 0.9946, 0.8141, 0.8786], ["Sr", 0.7704, 0.4752, 0.4841], ["Sr", 0.5915, 0.8353, 0.8793], ["Sr", 0.4677, 0.3784, 0.5818], ["O", 0.1039, 0.8159, 0.6397], ["Sr", 0.9157, 0.5048, 0.3701], ["O", 0.3634, 0.0793, 0.7222], ["O", 0.9034, 0.5457, 0.8749], ["O", 0.9097, 0.6938, 0.7669], ["O", 0.0084, 0.4734, 0.6883], ["O", 0.9021, 0.9333, 0.5602], ["O", 0.9798, 0.1774, 0.5177], ["O", 0.3057, 0.8451, 0.5189], ["O", 0.6511, 0.275, 0.4282], ["Sr", 0.896, 0.6173, 0.6822], ["Sr", 0.008, 0.5429, 0.7845], ["Sr", 0.7303, 0.2692, 0.6018], ["O", 0.2273, 0.1893, 0.6142], ["Sr", 0.6746, 0.4358, 0.2468], ["Sr", 0.448, 0.752, 0.5598], ["Sr", 0.5948, 0.0247, 0.2703], ["Sr", 0.9079, 0.1644, 0.3398], ["Sr", 0.1656, 0.1331, 0.3972], ["O", 0.98, 0.3508, 0.4123], ["Sr", 0.146, 0.0832, 0.5279], ["O", 0.5038, 0.1881, 0.5574], ["O", 0.9605, 0.737, 0.5094], ["Sr", 0.5579, 0.6865, 0.2551], ["N", 0.1312, 0.6808, 0.4445], ["Sr", 0.9081, 0.2499, 0.7291], ["Sr", 0.6995, 0.5294, 0.8212], ["O", 0.598, 0.6438, 0.4001], ["O", 0.6568, 0.119, 0.3568], ["O", 0.3425, 0.6435, 0.4719], ["O", 0.5913, 0.3267, 0.8806], ["O", 0.2934, 0.4611, 0.6917], ["O", 0.2785, 0.7509, 0.768], ["O", 0.9553, 0.2687, 0.8929], ["Sr", 0.2492, 0.8867, 0.3661], ["Sr", 0.3599, 0.5503, 0.7789], ["Si", 0.3234, 0.8011, 0.8281], ["Sr", 0.0464, 0.174, 0.8288], ["O", 0.4022, 0.6945, 0.3244], ["O", 0.5345, 0.1833, 0.2267], ["O", 0.3061, 0.6391, 0.2362], ["O", 0.9019, 0.6917, 0.4184], ["Sr", 0.4479, 0.5, 0.4643], ["Sr", 0.0595, 0.7755, 0.256], ["N", 0.462, 0.9663, 0.8342], ["O", 0.6887, 0.1319, 0.6889], ["Sr", 0.5826, 0.8534, 0.3794], ["N", 0.1236, 0.6207, 0.3144], ["Sr", 0.087, 0.4305, 0.4992], ["Sr", 0.7898, 0.1481, 0.4511], ["Sr", 0.7829, 0.8042, 0.4714], ["O", 0.6314, 0.5622, 0.5156], ["Sr", 0.606, 0.2877, 0.719], ["Si", 0.286, 0.7042, 0.2871], ["N", 0.6587, 0.4364, 0.645], ["O", 0.7875, 0.0239, 0.8233], ["O", 0.0208, 0.0905, 0.7296], ["O", 0.8688, 0.1233, 0.6074], ["Sr", 0.272, 0.2434, 0.7132], ["Sr", 0.5123, 0.9557, 0.7427], ["Sr", 0.0123, 0.9825, 0.6464], ["O", 0.8986, 0.4331, 0.5423], ["Sr", 0.8911, 0.9741, 0.2331], ["Sr", 0.478, 0.4293, 0.3479], ["Sr", 0.2163, 0.5261, 0.3818], ["Sr", 0.6656, 0.9102, 0.651], ["Sr", 0.3578, 0.0236, 0.6278], ["O", 0.9566, 0.202, 0.2565], ["Sr", 0.3169, 0.1353, 0.2766], ["Sr", 0.396, 0.1621, 0.8279], ["O", 0.5654, 0.769, 0.7358], ["Sr", 0.4266, 0.1067, 0.4743], ["Sr", 0.8089, 0.8532, 0.7582], ["Sr", 0.8427, 0.8, 0.3475], ["O", 0.5582, 0.6622, 0.6071], ["O", 0.3011, 0.2545, 0.4728], ["N", 0.4156, 0.1597, 0.3666], ["O", 0.4128, 0.8897, 0.4302], ["O", 0.6767, 0.3671, 0.3344], ["O", 0.805, 0.7843, 0.6724], ["Sr", 0.1493, 0.8975, 0.7609], ["Si", 0.2994, 0.7679, 0.4669], ["Sr", 0.1935, 0.3872, 0.256], ["Si", 0.8595, 0.0563, 0.5533], ["O", 0.148, 0.0282, 0.8325], ["O", 0.727, 0.9105, 0.3045], ["O", 0.7604, 0.7744, 0.8496], ["Si", 0.0388, 0.7646, 0.456], ["O", 0.1652, 0.7542, 0.8486], ["Sr", 0.2579, 0.6578, 0.6761], ["O", 0.7065, 0.9829, 0.5263], ["O", 0.3596, 0.6823, 0.8527], ["O", 0.3346, 0.875, 0.2816], ["Sr", 0.1153, 0.3486, 0.6247], ["Sr", 0.7223, 0.202, 0.8557], ["H", 0.5122, 0.1572, 0.1928], ["H", 0.6947, 0.9866, 0.1812], ["H", 0.1598, 0.0167, 0.1814], ["H", 0.5553, 0.8408, 0.1776], ["H", 0.8301, 0.4851, 0.8973], ["H", 0.5727, 0.3366, 0.9142], ["H", 0.9408, 0.2316, 0.9255], ["H", 0.7979, 0.943, 0.835]]}, "structure_after_r2scan": {"lattice_angstrom": [[10.97, 0.0, 0.0], [-5.485, 9.5, 0.0], [0.0, 0.0, 27.36]], "sites_fractional": [["W", 0.2531, 0.6908, 0.046], ["S", 0.9193, 0.3591, 0.9895], ["S", 0.9183, 0.3552, 0.1036], ["W", 0.4181, 0.0199, 0.0453], ["S", 0.0842, 0.6878, 0.9889], ["S", 0.0862, 0.6901, 0.1037], ["W", 0.2515, 0.1885, 0.0459], ["S", 0.9186, 0.8543, 0.9883], ["S", 0.9185, 0.8557, 0.1027], ["W", 0.4195, 0.5218, 0.0461], ["S", 0.0878, 0.1903, 0.9882], ["S", 0.0855, 0.1884, 0.1034], ["W", 0.5834, 0.8542, 0.0457], ["S", 0.2522, 0.5219, 0.9894], ["S", 0.2519, 0.5221, 0.1032], ["W", 0.5864, 0.357, 0.0461], ["S", 0.2522, 0.0224, 0.9882], ["S", 0.2534, 0.0223, 0.1027], ["W", 0.7509, 0.6874, 0.046], ["S", 0.4187, 0.3551, 0.9888], ["S", 0.4186, 0.355, 0.1034], ["W", 0.9219, 0.0241, 0.045], ["S", 0.585, 0.6878, 0.9886], ["S", 0.5849, 0.6892, 0.1034], ["W", 0.7532, 0.19, 0.0455], ["S", 0.4179, 0.8545, 0.9877], ["S", 0.4185, 0.8554, 0.103], ["W", 0.9177, 0.5231, 0.0469], ["S", 0.5855, 0.1886, 0.9887], ["S", 0.5853, 0.1879, 0.1025], ["W", 0.0862, 0.8558, 0.0458], ["S", 0.7524, 0.5223, 0.9888], ["S", 0.7509, 0.5224, 0.1041], ["W", 0.0843, 0.3536, 0.0462], ["S", 0.7513, 0.0213, 0.9882], ["S", 0.7543, 0.0229, 0.1014], ["O", 0.7453, 0.2961, 0.7796], ["O", 0.1252, 0.944, 0.4478], ["Sr", 0.746, 0.669, 0.5846], ["O", 0.1922, 0.5436, 0.5776], ["O", 0.0973, 0.0066, 0.212], ["Sr", 0.0702, 0.671, 0.5701], ["O", 0.7778, 0.6859, 0.2684], ["Si", 0.5755, 0.2265, 0.3722], ["O", 0.4364, 0.4261, 0.2633], ["O", 0.1032, 0.3876, 0.8087], ["N", 0.6069, 0.8979, 0.2013], ["Sr", 0.1006, 0.4885, 0.8868], ["O", 0.0745, 0.9594, 0.3241], ["O", 0.2216, 0.3557, 0.3502], ["O", 0.4554, 0.3777, 0.7704], ["Sr", 0.5287, 0.5621, 0.6831], ["O", 0.8272, 0.9947, 0.4151], ["O", 0.4042, 0.8398, 0.637], ["Sr", 0.9654, 0.7785, 0.8689], ["Sr", 0.7641, 0.4829, 0.4803], ["Sr", 0.5674, 0.8135, 0.8791], ["Sr", 0.4398, 0.3645, 0.5757], ["O", 0.0851, 0.8024, 0.6469], ["Sr", 0.9044, 0.5148, 0.3693], ["O", 0.3445, 0.0669, 0.7263], ["O", 0.876, 0.5033, 0.8734], ["O", 0.8852, 0.6677, 0.7694], ["O", 0.9818, 0.4553, 0.689], ["O", 0.8664, 0.9254, 0.5614], ["O", 0.9724, 0.185, 0.5275], ["O", 0.2802, 0.8397, 0.5213], ["O", 0.6306, 0.2756, 0.4302], ["Sr", 0.8735, 0.6009, 0.6826], ["Sr", 0.9821, 0.5083, 0.7826], ["Sr", 0.7071, 0.2511, 0.5959], ["O", 0.2092, 0.1731, 0.6159], ["Sr", 0.656, 0.4364, 0.2501], ["Sr", 0.421, 0.7419, 0.5603], ["Sr", 0.5546, 0.0151, 0.2761], ["Sr", 0.886, 0.1709, 0.3427], ["Sr", 0.1561, 0.1444, 0.3979], ["O", 0.9653, 0.3588, 0.4133], ["Sr", 0.119, 0.0667, 0.5285], ["O", 0.4796, 0.1764, 0.5591], ["O", 0.953, 0.7493, 0.5102], ["Sr", 0.5468, 0.6965, 0.2611], ["N", 0.1164, 0.6875, 0.4428], ["Sr", 0.8694, 0.2181, 0.7162], ["Sr", 0.6706, 0.5027, 0.8211], ["O", 0.5818, 0.6526, 0.3979], ["O", 0.6383, 0.1206, 0.3592], ["O", 0.3259, 0.647, 0.4721], ["O", 0.5632, 0.2962, 0.8779], ["O", 0.2716, 0.4441, 0.6912], ["O", 0.2571, 0.7284, 0.768], ["O", 0.9313, 0.2289, 0.894], ["Sr", 0.2405, 0.8964, 0.3659], ["Sr", 0.341, 0.5328, 0.7781], ["Si", 0.2987, 0.7739, 0.8285], ["Sr", 0.0176, 0.1467, 0.8215], ["O", 0.3887, 0.7552, 0.3254], ["O", 0.5175, 0.1866, 0.2281], ["O", 0.3049, 0.6537, 0.238], ["O", 0.8876, 0.7013, 0.4193], ["Sr", 0.4293, 0.4993, 0.461], ["Sr", 0.0299, 0.7845, 0.2575], ["N", 0.4361, 0.9408, 0.8348], ["O", 0.6419, 0.112, 0.6805], ["Sr", 0.5712, 0.8674, 0.3841], ["N", 0.1023, 0.6226, 0.3102], ["Sr", 0.0766, 0.4315, 0.4993], ["Sr", 0.7783, 0.1618, 0.4575], ["Sr", 0.7654, 0.8022, 0.4718], ["O", 0.6156, 0.5597, 0.5115], ["Sr", 0.5818, 0.2739, 0.7173], ["Si", 0.2635, 0.7217, 0.2836], ["N", 0.6383, 0.4279, 0.6406], ["O", 0.7589, 0.9929, 0.8229], ["O", 0.9911, 0.0701, 0.729], ["O", 0.8677, 0.1197, 0.6184], ["Sr", 0.2458, 0.2246, 0.7127], ["Sr", 0.4885, 0.9378, 0.7425], ["Sr", 0.989, 0.9676, 0.6474], ["O", 0.88, 0.4272, 0.5391], ["Sr", 0.866, 0.9917, 0.2336], ["Sr", 0.4707, 0.4322, 0.3486], ["Sr", 0.2075, 0.5489, 0.3816], ["Sr", 0.6376, 0.8905, 0.6485], ["Sr", 0.3448, 0.0135, 0.6291], ["O", 0.9543, 0.2158, 0.2606], ["Sr", 0.2911, 0.1332, 0.274], ["Sr", 0.3673, 0.1317, 0.8238], ["O", 0.5439, 0.7542, 0.7322], ["Sr", 0.4087, 0.1084, 0.4756], ["Sr", 0.7829, 0.8286, 0.7578], ["Sr", 0.8271, 0.8118, 0.3496], ["O", 0.5321, 0.6452, 0.6046], ["O", 0.2855, 0.256, 0.4801], ["N", 0.4002, 0.1655, 0.3654], ["O", 0.3985, 0.8975, 0.4337], ["O", 0.6658, 0.3706, 0.3366], ["O", 0.7802, 0.7636, 0.6716], ["Sr", 0.1274, 0.8693, 0.7547], ["Si", 0.2815, 0.7715, 0.4682], ["Sr", 0.1843, 0.404, 0.2622], ["Si", 0.8463, 0.0643, 0.5613], ["O", 0.1178, 0.9974, 0.8265], ["O", 0.7147, 0.9244, 0.3065], ["O", 0.727, 0.7399, 0.8498], ["Si", 0.0273, 0.7735, 0.4558], ["O", 0.1401, 0.719, 0.8497], ["Sr", 0.2316, 0.6389, 0.6763], ["O", 0.692, 0.0227, 0.5402], ["O", 0.3397, 0.6581, 0.853], ["O", 0.2905, 0.884, 0.2724], ["Sr", 0.1065, 0.3381, 0.6219], ["Sr", 0.7006, 0.1758, 0.853], ["H", 0.4989, 0.151, 0.1952], ["H", 0.6414, 0.9784, 0.1768], ["H", 0.132, 0.0218, 0.179], ["H", 0.5044, 0.8341, 0.1907], ["H", 0.7986, 0.4455, 0.895], ["H", 0.5374, 0.2993, 0.9112], ["H", 0.9091, 0.166, 0.9212], ["H", 0.7714, 0.9143, 0.8354]]}, "definitions": "The barrier for holes is the channel's valence edge less the insulator's, and that for electrons is the insulator's conduction edge less the channel's. By our own rule, the glass's valence edge passes over one filled level for every 20 anions, which in oxides usually puts it 0.2 to 0.7 eV under the highest, and with nitrogen can put it further. Its conduction edge passes over up to as many empty levels that are spread over fewer than ten atoms.", "notes_on_the_results": {"why_null": "Most of this design's stacks have no gap, so charge can cross their interfaces and pin the line-up. The mean barriers are left null, as are those of each stack with no gap."}, "run_times": ["r²SCAN and HSE06 on the channel in our DFT code, 2 runs (3 to 12 atoms): 22 to 28 s each on 16 vCPUs (AMD EPYC, Intel Xeon).", "melt, quench and vibrations of the glass with PET-MAD, 6 runs (102 atoms): 2,215 to 2,663 s each on 4 vCPUs (AMD EPYC).", "r²SCAN relaxation of the glass in our DFT code, 5 runs (102 atoms): 178 to 888 s each on 16 vCPUs (AMD EPYC, Intel Xeon).", "levels of the glass in our DFT code, once with HSE06 and twice with dielectric-dependent PBE0, 5 runs (102 atoms): 378 to 586 s each on 16 vCPUs (AMD EPYC, Intel Xeon).", "r²SCAN relaxation of the glass in our DFT code, with no result: 641 s on 16 vCPUs (AMD EPYC).", "melt and quench of the film with PET-MAD, 16 runs (125 atoms): 1,751 to 2,594 s each on 4 vCPUs (AMD EPYC).", "relaxation of the sheet on the film with PET-MAD and D3, 16 runs (161 atoms): 197 to 983 s each on 4 vCPUs (AMD EPYC, Intel Xeon).", "r²SCAN+rVV10 relaxation of the stack in our DFT code, 16 runs (161 atoms): 87 to 239 s each on 16 vCPUs (AMD EPYC, Intel Xeon)."]}